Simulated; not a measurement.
{"formula": "EuRu4Sb12", "space_group": "Im-3", "property": "a calculation that gave no result", "of": "relaxed structure and ground state", "method": {"name": "rev-vdW-DF2", "program": "VASP 6.6.1", "in_general": "The crystal is relaxed with density functional theory in VASP, a plane-wave PAW code, using rev-vdW-DF2, a nonlocal van der Waals functional, with spin. DFT starts from a learned potential's guess (PET-MAD or PET-OMat) where that lies near the starting structure, and from the starting structure too where the guess goes far. A few collinear magnetic orders are tried wherever a moment survives, and the relaxation keeps the starting symmetry unless such an order lowers it. All this is at 0 K, for perfectly ordered crystals, without zero-point energy, spin–orbit coupling or a Hubbard U. VASP gives the energies, forces and stresses, and our own optimiser moves the atoms and the cell, with the stress corrected for the finite cutoff."}, "notes": ["Its times may leave out other runs that it had begun."], "structure": {"relaxed_in": null, "starting_structure": "a calculated one from the Materials Project", "before_relaxation": {"space_group": "Im-3", "cell": {"a": 9.341}, "sites": [["Eu", "2a", 0, 0, 0], ["Ru", "8c", 0.25, 0.25, 0.25], ["Sb", "24g", 0, 0.1584, 0.3419]]}}, "notes_on_the_results": {"notes": ["The electrons did not reach self-consistency."]}, "run_times": {"this_calculation": ["VASP, rev-vdW-DF2 single point, 7 runs (spin-polarised): from 2.8 min (17 atoms, 3×3×3 k-mesh, light settings) to 75 min (34 atoms, 54 k-points) on 32 vCPUs, summing to 3.0 h.", "The learned potential PET-OMat, finite-difference Hessian to precondition DFT's relaxation (17 atoms): 10 s on 4 vCPUs (AMD EPYC).", "VASP, rev-vdW-DF2 relaxation (17 atoms, 4×4×4 k-mesh, spin-polarised, 5 steps): 14 min on 32 vCPUs (Intel Xeon).", "VASP, rev-vdW-DF2 single point with band energies, with its SCF unconverged, 2 runs (17 atoms, 108 k-points, spin-polarised): 38 min to 1.8 h each on 32 vCPUs (AMD EPYC).", "VASP, check of an input that wasn't run, unfinished: 1 s on 32 vCPUs (AMD EPYC).", "Together these used 181 vCPU-hours."]}}